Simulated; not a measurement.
{"formula": "K3LaU2Se6", "space_group": "C2/m", "property": "refractive index and optical absorption", "method": {"name": "r²SCAN+rVV10 by independent particles, moved to HSE06's gap, without excitons, local fields, phonons or spin–orbit coupling", "program": "dft", "known_error": "We have no test on magnets, and in our tests on 54 other crystals with direct gaps over 1.2 eV, it missed the refractive index measured below the gap by 3% on average."}, "notes": ["Spin–orbit coupling, which is left out, splits a partly filled f shell, and may change the gap and this spectrum markedly.", "The onsets share the error of HSE06's gap. We have no test on such magnets, and in our tests on four magnetic dioxides of actinides HSE06 missed the measured gap by 0.3 eV on average.", "The remaining notes are on the crystal's structure and ground state.", "A partly filled 5f shell has several states in r²SCAN, and a calculation can end in one that is up to 0.1 eV per atom above the lowest, with another gap and another ranking of the magnetic orders.", "The ground state's moments on uranium are the spins alone, without the orbital moments that spin–orbit coupling brings. The real moments on uranium, and their order, may be quite different, or they may vanish.", "r²SCAN puts the filled 5f levels of uranium too high and the empty ones too low, so the real gap may be much wider than r²SCAN's.", "With spin–orbit coupling a gap in r²SCAN+rVV10 is usually too narrow, so it needn't be nearer the real one than the gap without.", "r²SCAN+rVV10 can choose the wrong magnetic order, or give one to a crystal that really has none."], "caution": "The crystal's structure or ground state is in some doubt; see the notes after the results.", "values": {"refractive_index_at_long_wavelengths": 2.52, "electronic_permittivity": 6.33, "refractive_index_at_589_nm": 2.06, "refractive_index_at_589_nm_by_polarisation": {"at 43° from a": 1.92, "at 43° from b": 2.19, "nearly perpendicular to the ab plane": 2.22}, "birefringence_at_long_wavelengths": 0.521, "birefringence_at_589_nm": 0.296, "abbe_number": null, "onset_of_direct_absorption_at_1_per_μm_eV": 1.26, "onset_above_band_gap_eV": 0.0, "onset_of_direct_absorption_at_10_per_μm_eV": 1.45, "direct_absorption_at_589_nm_per_μm": 17, "efficiency_of_an_ideal_solar_cell_0.5_μm_thick_by_direct_absorption_percent": 32.5}, "structure": {"cell": {"a": 7.521, "b": 13.046, "c": 7.958, "beta": 108.44}, "sites": [["K", "2a", 0, 0, 0], ["K", "4g", 0, 0.3346, 0], ["La", "2d", 0, 0.5, 0.5], ["U", "4h", 0, 0.1668, 0.5], ["Se", "4i", 0.2321, 0, 0.7136], ["Se", "8j", 0.2407, 0.3307, 0.7143]], "relaxed_in": "r²SCAN+rVV10", "starting_structure": "a calculated one from the Alexandria database"}, "ground_state": {"method": "r²SCAN+rVV10", "program": "dft", "energy_above_hull_meV_per_atom": 1, "magnetic_order": "antiferromagnetic"}, "notes_on_the_results": {"notes": ["Every transition is moved up by 0.81 eV, which makes the least direct gap 1.26 eV, as in HSE06. That is also its band gap.", "The transition across r²SCAN+rVV10's least direct gap is weak: its Kane energy 2|p|²/m is 0.21 eV, as a mean over polarisations. That is summed over the 2 transitions within about 0.03 eV of the lowest. The first transition at that point whose mean Kane energy is 1 eV or more lies 2.55 eV higher.", "Some polarisation reaches 1 per μm at 1.26 eV, and at 1.40 eV all of them do, a spread of 0.14 eV. The first polarisation lies at 33° from a and the last nearly perpendicular to the ab plane, 83° apart.", "Up to 8 eV, the mean ε₂, smoothed by 0.1 eV, has peaks of 4.5 at 1.6 eV, 5.7 at 5.5 eV and 7.6 at 7.5 eV.", "Light of 589 nm lies above the direct gap, so the index there is the real part of a complex one, which we haven't tested and which can change fast with the wavelength. The mean index doesn't rise from 656 nm to 486, where it is 2.26 and 2.18, so it has no Abbe number.", "Sunlight (AM1.5G) offers 37.2 mA/cm² above the band gap of 1.26 eV, of which a film 500 nm thick on a mirror, with no reflection at its front, absorbs 36.7. With only the radiative loss of a perfect absorber with that gap, a film's efficiency would be 32.5%. That is as uncertain as the absorption near the edge.", "The shift exceeds the gap that it corrects, so the strength of the absorption near the edge is uncertain. Where that absorption is strong, the index is uncertain too, even at long wavelengths. In a magnet one shift for all transitions is crude, and those within an ion's own shell, which colour many such crystals, are missing. With uranium, spin–orbit coupling could lower the edge by anything from almost nothing to about 1.2 eV, and no value from this spectrum is corrected for that. If p, d or f levels of uranium form a band edge, spin–orbit coupling mixes them, which can brighten a weak or forbidden transition, though not one that parity forbids, and can shrink the spread between polarisations. r²SCAN+rVV10 misplaces the f levels of La and uranium, so the transitions from or to them are unreliable.", "The remaining notes are on the crystal's structure and ground state.", "The ground state's band edges weren't searched for again with spin–orbit coupling, so its gap with that may be too wide."]}, "run_times": {"this_property": ["HSE06 single point with band energies, 2 runs (24 atoms, 12 k-points, bands at 6 k-points, spin-polarised): 38 to 52 min each on 32 vCPUs.", "PBEsol+U single point, 2 runs (24 atoms, 4 k-points, spin-polarised): 34 to 98 s each on 4 vCPUs (Intel Xeon).", "PBEsol+U search for the lowest filling of the orbitals (24 atoms, 4 k-points, spin-polarised, light settings): 13 min on 4 vCPUs (Intel Xeon).", "r²SCAN+rVV10 single point with independent-particle optics, with its SCF unconverged, 4 runs (24 atoms, 64 k-points, spin-polarised): from 23 min (1 k-point for the optics, 104 empty bands) to 58 min (201 empty bands) on 16 vCPUs (Intel Xeon), summing to 2.7 h.", "r²SCAN+rVV10 single point with independent-particle optics, 2 runs (24 atoms, 64 k-points, spin-polarised): 45 min (1 k-point for the optics, 104 empty bands) and 96 min (201 empty bands, k·p interpolation between the k-points) on 32 vCPUs (Intel Xeon).", "Together these used 168 vCPU-hours."]}}